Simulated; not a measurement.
{"formula": "YTiRuSi2", "space_group": "I-4m2", "property": "surface energy and work function", "of": {"face": "(0 0 1)", "terminations": ["half a plane of Si, with Y at 1.21 Å beneath it as cut", "half a plane of Si, with TiRu at 1.50 Å beneath it as cut"]}, "method": {"name": "r²SCAN on a slab", "program": "dft", "known_error": "In our r²SCAN tests, work functions were 0.2 eV too low on average and up to 0.7 (37 faces of 16 crystals), and five elements' mean surface energies within 21% of measurement; compounds' are untested."}, "notes": ["The surface stress is rough: in our test on one face of a metal, it went from 0.8 to 1.9 N/m with the mesh and the thickness.", "The cut leaves half of one plane on each side, and a face that ends in a whole plane can have very different values.", "The cut breaks 12.6 Y–Ru (3.36 Å), 12.6 Y–Si (3.06 Å), 12.6 Y–Ti (3.36 Å), 6.3 Ru–Si (2.49 Å), 6.3 Ti–Si (2.49 Å) and 3.2 Si–Si (2.41 Å) bonds per nm², for the two new faces together.", "The slab's two sides differ, so its energy and stress are their means, and any pair of numbers is in the order of the terminations.", "The slab is bare and stoichiometric. A learned potential (PET-OMat) chose its cut and starting positions, from which r²SCAN relaxed it, with its middle held. A reconstruction may have been missed, and no other thickness was tried."], "structure": {"cell": {"a": 3.982, "c": 10.809}, "sites": [["Y", "2a", 0, 0, 0], ["Ti", "2c", 0, 0.5, 0.25], ["Ru", "2d", 0, 0.5, 0.75], ["Si", "4e", 0, 0, 0.3885]], "relaxed_in": "r²SCAN", "starting_structure": "a calculated one from the Alexandria database", "slab": {"atoms": 30, "thickness_A": 16.2, "surface_cell": {"a": 5.63, "b": 5.63, "gamma": 90.0}}}, "values": {"mean_surface_energy_J_per_m2": 1.82, "work_function_eV": [4.57, 4.6], "mean_tensile_surface_stress_averaged_over_directions_N_per_m": 2.3, "outer_atoms_move_out_from_slab_middle_A": [{"Si": -0.08}, {"Si": -0.42}]}, "ground_state": {"method": "r²SCAN", "program": "dft", "energy_above_hull_meV_per_atom": 24, "magnetic_order": "none"}, "notes_on_the_results": {"notes": ["Another cut of this face gives 2.07 J/m², as the mean of its two sides.", "Another cut of this face gives 2.05 J/m², as the mean of its two sides.", "Another cut of this face gives 2.08 J/m²."]}, "run_times": {"this_property": ["The learned potential PET-OMat, first guess at the structure, which DFT may not use (5 atoms): 8 s on 4 vCPUs (Intel Xeon).", "The learned potential PET-OMat, screening and relaxations of candidate slabs, 3 runs (at most 112 atoms): from 27 s (1 face) to 3.2 min (12 faces) on 16 vCPUs, summing to 4.2 min.", "r²SCAN relaxation in a fixed cell, 6 runs (cell with vacuum): from 24 s (15 atoms, 100 k-points, 5 steps) to 87 s (30 atoms, 50 k-points, 10 steps) on 16 vCPUs, summing to 4.3 min.", "r²SCAN single point, 8 runs: from 14 s (10 atoms, 1,200 k-points) to 64 s (30 atoms, 100 k-points, cell with vacuum) on 16 vCPUs, summing to 4.9 min.", "r²SCAN single point, 3 runs (5 atoms): from 79 s (2,352 k-points) to 2.1 min (2,340 k-points) on 4 vCPUs (Intel Xeon), summing to 5.3 min.", "Together these used 4.0 vCPU-hours.", "These runs were for 6 cuts of its faces together."]}}